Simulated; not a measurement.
{"fragment": "CH3", "formula": "CH3", "covered_by": "CH3*, 7 in the cell, or 6.9 a nm²", "face": "Ru(0001)", "about": "Part of a network of reactions for the thermal atomic layer deposition of Ru on itself. The slab was cut from the crystal at rev-vdW-DF2's lattice (a = 2.711, c = 4.276 Å), and is 6.4 Å thick, with its lowest 50% of atoms held. In rev-vdW-DF2's tests of this slab with Cl, CO and an adatom, a finer k-mesh than the energies' moved an energy of adsorption by up to 0.01 eV (0.5%), a wider cell (where the site was the same) by 0.01 eV (0.6%), and more held layers by 0.07 eV (3.3%), where the percentages are of those energies' mean size.", "method": "Plane-wave PAW DFT in our DFT code. rev-vdW-DF2 made the structures and vibrations, from starts that learned potentials proposed, and r²SCAN+rVV10, optB88-vdW and RPBE are single points on those structures. optB88-vdW is close kin to rev-vdW-DF2, so their agreement shows little. RPBE has no dispersion, so it binds large fragments too weakly, to the slab and to each other. A star marks what is adsorbed. Energies are electronic, with no zero-point energy unless they say so. PET-MAD ran with D3 dispersion. The slab is Ru64, with its lowest 32 atoms held, in a cell of 1.02 nm² by 22.5 Å, with a dipole correction. Its k-mesh is 2×2 shifted for structures and 3×3 shifted for energies, which are extrapolated from a Gaussian smearing of 0.2 eV. Each energy had a search for lower electronic states. rev-vdW-DF2's also tested for a magnet, and the other methods have spin only where it found one. In a bond or a structure the slab's atoms are marked (s) and the layer's (l), and z is from the slab's highest atom under the layer alone. Atoms count as bonded within 1.22 times the sum of their covalent radii plus 0.1 Å, and hollows of different stacking aren't told apart. Wavenumbers are with the slab held still, so by the reduced mass the stretch of a bond to one of its atoms is too low, by up to about half where that atom is much the lighter. The layer is held still too, so the stretch of a heavy atom's bond to one of its light atoms can be several times too low. The layer's copies are spectators, and whatever the equation names is added to them. Every structure has that same count, which stay whole on the slab but are arranged anew, and its energy is taken against the layer alone, as its own search arranged it, which needn't be the lowest way. What is added can squeeze the spectators into the rest of a small cell, which can cost more than on a wide face at this coverage. Only a metal atom that is added, bare or in a complex, may bond to spectators, and not if one of its ligands is their like. Any other bond to one counts as another species, and so as another step. Whether such a layer would form, or last at a process's temperature, isn't tested here.", "the_layer_alone_in_rev-vdW-DF2": {"copies_by_their_bonds": {"C to 3 Ru": 4, "C to 1 Ru": 2, "C to 2 Ru": 1}}, "known_errors": ["Against 9 binding energies of H, O and small molecules on Ru, Rh and Ir, derived from measurements, the mean absolute error was 0.33 eV (29% of the mean size) in rev-vdW-DF2, 0.49 (43%) in r²SCAN+rVV10, 0.33 (29%) in optB88-vdW and 0.29 (25%) in RPBE. In rev-vdW-DF2, all of them were too strong. RPBE's error is mostly that of NH₃ and two alkanes, which it binds too weakly or not at all. In rev-vdW-DF2, 7 differences between them of over 0.2 eV (0.61 on average) were 25% off, and 100% had the right sign. So rev-vdW-DF2 missed our pass mark (0.2 eV and 25%, with differences under 50% off and 85% right in sign). Trends between faces are barely tested. No measured case had a halogen, a precursor or a large ligand, or was on Mo or a compound.", "That check is of clean faces. Among spectators only two values were checked, water's binding among O on Ru and CO's barrier to burning among O on Rh (with 0.44 of a layer, against the measured 0.5), and the mean absolute error was 0.18 eV (20% of the mean size) in rev-vdW-DF2, 0.33 (37%) in r²SCAN+rVV10, 0.18 (21%) in optB88-vdW and 0.27 (30%) in RPBE. These are too few for a pass.", "A lower arrangement may exist. A fragment that is no step's reactant has seldom had such a start.", "Of 161 random states and tops on covered faces, a search twice as long from another seed found one lower by over 0.1 eV for 29 (18%), by 1.12 eV at most, and only a higher one for 25. It found one for 1 of the 2 that had none.", "In 14 random cases with no spin in the narrower cells, VASP's r²SCAN+rVV10 gave the saddles' heights over their two ends within 0.008 eV of this program's on average (1.0% of their mean size), and 0.04 eV at worst."], "search": "The learned potential PET-MAD relaxed 72 starts, and then 32 changes to the lowest. Some were set aside, as a spectator broke up (12 starts); a spectator rose out of contact with the slab (6 starts). Another learned potential relaxed the lowest again. DFT relaxed 6 of the proposed structures.", "reaction": "CH3(g) → CH3*", "its_energy_eV": {"covered": {"rev-vdW-DF2": -2.02, "r²SCAN+rVV10": -1.88, "optB88-vdW": -2.04, "RPBE": -1.3, "range": "0.74 eV, 41% of their mean size (0.16 eV without RPBE)", "signs": "agree"}, "clean": {"rev-vdW-DF2": -2.48, "r²SCAN+rVV10": -2.46, "optB88-vdW": -2.33, "RPBE": -1.78}}, "rise_from_the_clean_face_eV": {"rev-vdW-DF2": 0.46, "r²SCAN+rVV10": 0.58, "optB88-vdW": 0.29, "RPBE": 0.49, "range": "0.29 eV, 64% of their mean size (0.29 eV without RPBE)", "signs": "agree"}, "in_rev-vdW-DF2": {"bonded": "C to 3 Ru", "bonded_on_the_clean_face": "C to 3 Ru", "bonds_to_the_slab_Å": {"C1–Ru(s)": [2.3, 2.3, 2.31]}, "own_bonds_Å": {"C1–H2": 1.12, "C1–H3": 1.12, "C1–H4": 1.12}, "bader_charge_e": -0.29, "bader_charges_e": {"C1": -0.38, "H2": 0.03, "H3": 0.03, "H4": 0.03}, "work_function_eV": {"the_layer_alone": 4.08, "with_it": 4.34}, "wavenumbers_cm-1": "244 262 377 435 454 500 1153 1301 1301 2759 2811 2822", "to_the_nearest_spectators_Å": ["H4–H(l) 2.16", "H3–H(l) 2.16", "H3–H(l) 2.25"], "structure_Å": "C1 0.00 0.00 1.65; H2 -0.89 0.52 2.08; H3 0.89 0.52 2.08; H4 -0.01 -1.03 2.08; Ru(s) -0.03 -1.52 -0.08; Ru(s) -1.34 0.78 -0.07; Ru(s) 1.30 0.78 -0.08; H(l) 1.18 -2.78 2.54; H(l) 3.00 0.37 2.54; H(l) 0.71 2.72 2.55"}, "run_times": ["a search for a fragment's layers with the learned potential PET-MAD (120 atoms): 2,572 s on 16 vCPUs (AMD EPYC).", "anneals by molecular dynamics, and relaxations with a learned potential, and not DFT, 2 runs (92 to 96 atoms): 92 to 169 s each on one shared H100.", "relaxations with a learned potential, and not DFT, 3 runs (92 to 96 atoms): 1 to 2 s each on one shared H100.", "rev-vdW-DF2 relaxation of a slab in our DFT code, 14 runs (92 to 96 atoms): 27 to 318 s each on 16 vCPUs (AMD EPYC, Intel Xeon).", "rev-vdW-DF2 single point on a slab in our DFT code, with a search for lower electronic states, 3 runs (92 to 96 atoms): 49 to 230 s each on 16 vCPUs (AMD EPYC, Intel Xeon).", "a search for a fragment's poses with the learned potential PET-MAD (68 atoms): 67 s on 16 vCPUs (AMD EPYC).", "a search for a fragment's poses among spectators with the learned potential PET-MAD (96 atoms): 546 s on 16 vCPUs (Intel Xeon).", "r²SCAN+rVV10 single point on a slab in our DFT code, with a search for lower electronic states, 2 runs (92 to 96 atoms): 114 to 120 s each on 16 vCPUs (AMD EPYC).", "optB88-vdW single point on a slab in our DFT code, with a search for lower electronic states, 2 runs (92 to 96 atoms): 39 to 42 s each on 16 vCPUs (AMD EPYC).", "RPBE single point on a slab in our DFT code, with a search for lower electronic states, 2 runs (92 to 96 atoms): 34 to 44 s each on 16 vCPUs (AMD EPYC).", "rev-vdW-DF2 force constants of an adsorbate by finite differences in our DFT code (96 atoms): 382 s on 16 vCPUs (AMD EPYC)."]}